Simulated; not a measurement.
{"material": "amorphous SiO₂/largely crystalline HfO₂ with an oxide layer of 75% Mg and 25% B", "family": "dipole layers between amorphous silica and largely crystalline hafnia", "design": {"dopant": "Mg", "codopant": "B", "share": 25}, "added_cations_1e14_per_cm2": {"B": 1.81, "Mg": 5.44}, "method": "Learned potentials made this structure. NEP89 quenched the two films, and PET-MAD relaxed them, and then, with every mass set to 25 u, melted the middle of the stack at 5000 K, held it at 3200 K for 4.5 ps, cooled it to 1400 K in 9 ps and then to 100 K, and relaxed it. r²SCAN at 500 eV (PAW, Γ point, dipole correction) then relaxed it for up to 12 steps, towards 0.12 eV/Å. Atoms tagged 0 stayed where the potentials put them, and those tagged 2 moved as one body. The undoped stacks' and crystalline oxides' values were calculated beforehand in the DFT code, with the same PAW files. A threshold shift is the vacuum step of a blank, which is the same stack with a layer of HfO₂, less this stack's.", "check_against_measurements": "This method missed its check: for six elements, differences between mean shifts were 0.32 V off, where 0.25 was allowed and predicting no change gives 0.44. That supports a large change's direction, and not its size. The other quantities are unchecked.", "limits": "There is no silicon channel, gate metal or fixed charge, and the layer was put at the interface by hand. The potentials have no explicit long-range electrostatics. PET-MAD's energies favour large dipoles more than r²SCAN's do, so it probably exaggerates differences between layers. The slab's free faces can set its gap. The melt's height is fixed by an assumed volume for each oxide, which the added thickness mostly repeats.", "note": "This is one small glass. Its step scatters from glass to glass by 0.6 to 1.2 V, depending on the layer, so only the mean of many is a prediction. A state's shares are as the DFT code divides it among the atoms, and another division would give other shares.", "zero_of_the_shifts": "The blank only adds HfO₂ to HfO₂, which should shift nothing, yet its vacuum step lies 0.26 ± 0.05 V from that of the stack with no layer, for an unknown cause. So the zero of these shifts is unsure by about that much, and those from the blank were mostly more negative than the measured ones. This layer's mean shift is negative from the blank and positive from the stack with no layer, so the calculation doesn't show which way it moves a threshold.", "threshold_shift_of_all_cells_V": {"mean": -0.248, "standard_error": 0.075, "cells": 127, "mean_from_the_stack_with_no_layer": 0.017}, "r2SCAN": {"vacuum_step_hafnia_less_silica_eV": -1.742, "slab_gap_eV": 3.9, "highest_filled_state_shares": {"Si": 0.01, "O": 0.94, "Hf": 0.05, "B": 0.0, "Mg": 0.0}, "lowest_empty_state_shares": {"Si": 0.0, "O": 0.41, "Hf": 0.59, "B": 0.0, "Mg": 0.0}, "threshold_shift_V": 0.501, "largest_force_left_eV_per_angstrom": 0.093, "dopants": {"B": {"effective_coordination_number": 2.96, "oxygen_bond_angstrom": 1.371, "share_of_its_oxygens_on_Si": 0.33, "share_of_its_oxygens_on_Hf": 0.17}, "Mg": {"effective_coordination_number": 4.56, "oxygen_bond_angstrom": 2.047, "share_of_its_oxygens_on_Si": 0.52, "share_of_its_oxygens_on_Hf": 0.52}}, "Si_O_Si_bridges": 39, "oxygens_on_one_Si": 18, "O_O_bonds": 0}, "structure_from_the_learned_potentials": {"cell_angstrom": [10.5, 10.5, 28.0], "elements": "Si Si O O O O Si Si O Si Si Si O O Si O O O O O Si Si Si O Si Si O O Si Si O Si O O O O O Si Si O O O O O O O O O O O Si O Si O O O Si O O O Si O O O O O O O O Si Si O O O O O Hf Hf Hf O O O Hf O O O O O Hf O Hf O Hf O O O O Hf O O Hf O Hf Hf Hf O O Hf Hf O Hf O O O O O Hf O O O O O Hf Hf Hf O Hf O Hf O O O O O O Hf O O O O O Hf O Hf B Mg Mg O Mg Mg O O O O Mg Mg B O O O O", "tags": "11101110100010000010101010011111000100001110011001001010010111100110010111211111121212222121212112221222111211222212111221212112221111222222112111111111111111111", "positions_angstrom": [[0.508, 1.565, 10.484], [8.145, 1.122, 9.19], [1.801, 5.643, 9.481], [2.651, 1.291, 7.189], [8.438, 9.293, 12.212], [7.915, 6.747, 12.284], [2.032, 8.281, 12.305], [8.625, 1.405, 6.08], [9.397, 2.28, 14.718], [2.862, 2.906, 7.12], [1.826, 6.92, 8.473], [10.411, 3.842, 6.03], [5.715, 4.182, 10.716], [6.499, 3.457, 7.353], [7.624, 4.631, 7.397], [4.256, 3.054, 6.198], [7.015, 5.874, 6.574], [8.949, 10.359, 5.657], [5.744, 7.974, 14.571], [7.37, 8.236, 5.532], [9.791, 9.071, 13.059], [3.783, 0.12, 7.227], [2.219, 4.103, 9.797], [3.461, 9.398, 6.196], [7.4, 8.138, 11.716], [7.291, 8.768, 8.738], [8.755, 1.414, 7.723], [9.586, 8.039, 14.283], [8.397, 5.315, 12.83], [7.272, 3.982, 10.244], [4.992, 10.018, 13.829], [4.526, 3.494, 11.662], [2.096, 7.242, 5.327], [6.136, 8.044, 7.848], [7.091, 1.838, 5.594], [10.46, 4.683, 16.624], [9.135, 4.276, 6.943], [0.604, 6.722, 5.814], [6.324, 7.329, 6.384], [3.176, 3.6, 8.578], [10.114, 10.337, 14.038], [0.507, 8.81, 12.041], [7.398, 2.411, 9.812], [7.843, 4.937, 8.961], [9.776, 2.42, 5.448], [7.438, 8.002, 10.119], [1.67, 8.348, 9.259], [1.421, 3.504, 6.613], [3.222, 7.095, 7.65], [0.608, 1.692, 12.101], [3.409, 7.758, 6.171], [8.639, 8.682, 7.779], [7.934, 1.762, 15.092], [4.869, 7.239, 5.663], [2.976, 9.321, 11.324], [10.0, 7.893, 5.549], [8.78, 8.806, 6.13], [1.584, 0.484, 9.886], [7.026, 10.352, 8.986], [8.191, 4.283, 11.576], [1.359, 4.512, 15.735], [4.42, 1.924, 11.534], [0.94, 3.061, 9.915], [5.224, 0.85, 7.002], [3.758, 9.966, 8.688], [9.88, 5.366, 13.432], [3.046, 4.13, 11.201], [0.204, 5.249, 5.193], [0.657, 6.54, 7.431], [2.51, 9.669, 9.736], [5.748, 2.313, 6.481], [9.522, 0.995, 10.089], [1.533, 5.989, 15.056], [5.59, 0.444, 17.126], [8.013, 2.472, 22.801], [5.716, 7.884, 17.273], [6.025, 4.323, 18.312], [2.695, 4.082, 18.656], [7.678, 7.859, 18.351], [2.18, 6.739, 12.164], [5.742, 4.88, 16.38], [2.763, 5.976, 22.795], [0.742, 7.609, 18.53], [10.455, 2.475, 22.744], [1.212, 5.63, 19.154], [8.015, 5.97, 22.796], [2.756, 9.476, 22.799], [10.408, 7.727, 20.787], [9.159, 7.724, 22.374], [3.822, 9.428, 19.011], [6.572, 9.472, 21.274], [1.088, 2.648, 19.064], [9.16, 0.721, 22.376], [9.386, 6.607, 18.626], [7.686, 4.218, 20.984], [4.188, 5.388, 18.695], [8.189, 7.639, 16.428], [3.907, 0.723, 22.374], [5.159, 0.722, 20.789], [7.688, 0.719, 20.988], [0.183, 0.802, 18.466], [5.159, 7.721, 20.787], [3.907, 7.725, 22.371], [3.909, 4.224, 22.376], [7.501, 0.905, 17.849], [6.728, 9.616, 19.151], [1.36, 3.535, 14.426], [1.323, 5.977, 21.268], [9.583, 9.428, 15.943], [6.507, 6.272, 19.139], [6.573, 5.971, 21.273], [7.687, 7.723, 20.986], [5.159, 4.222, 20.791], [10.41, 0.723, 20.788], [3.791, 2.473, 18.665], [10.456, 5.976, 22.741], [4.397, 7.53, 18.712], [2.4, 8.678, 13.88], [6.399, 2.275, 19.06], [2.437, 7.727, 20.98], [2.438, 0.726, 20.982], [1.026, 9.512, 19.159], [6.572, 2.469, 21.274], [6.056, 3.742, 14.684], [1.32, 9.476, 21.269], [8.997, 9.778, 17.998], [4.619, 0.677, 18.808], [10.451, 9.476, 22.743], [1.324, 2.475, 21.271], [2.762, 2.476, 22.8], [7.958, 4.457, 18.143], [9.12, 2.041, 18.375], [0.382, 7.964, 16.589], [6.891, 2.098, 13.907], [5.198, 9.472, 22.742], [9.16, 4.22, 22.371], [5.204, 2.472, 22.748], [5.205, 5.976, 22.747], [8.008, 9.472, 22.807], [2.438, 4.225, 20.984], [2.632, 7.35, 17.762], [9.793, 4.451, 18.574], [10.41, 4.221, 20.786], [0.655, 1.636, 14.045], [2.748, 9.844, 14.632], [9.912, 6.418, 15.332], [6.537, 6.702, 15.723], [7.177, 2.552, 16.333], [3.932, 0.435, 12.514], [5.152, 9.472, 15.878], [5.925, 8.538, 12.221], [7.394, 5.095, 14.159], [3.158, 9.522, 15.869], [7.961, 0.253, 15.781], [1.354, 5.299, 13.103], [2.26, 7.703, 15.838], [5.564, 8.821, 13.533], [2.523, 4.061, 16.719], [4.75, 3.966, 13.233], [2.481, 0.569, 14.062], [0.388, 0.456, 16.519]]}, "structure_after_r2SCAN": {"cell_angstrom": [10.5, 10.5, 28.0], "elements": "Si Si O O O O Si Si O Si Si Si O O Si O O O O O Si Si Si O Si Si O O Si Si O Si O O O O O Si Si O O O O O O O O O O O Si O Si O O O Si O O O Si O O O O O O O O Si Si O O O O O Hf Hf Hf O O O Hf O O O O O Hf O Hf O Hf O O O O Hf O O Hf O Hf Hf Hf O O Hf Hf O Hf O O O O O Hf O O O O O Hf Hf Hf O Hf O Hf O O O O O O Hf O O O O O Hf O Hf B Mg Mg O Mg Mg O O O O Mg Mg B O O O O", "tags": "11101110100010000010101010011111000100001110011001001010010111100110010111211111121212222121212112221222111211222212111221212112221111222222112111111111111111111", "positions_angstrom": [[0.518, 1.552, 10.442], [8.143, 1.117, 9.185], [1.792, 5.634, 9.472], [2.651, 1.291, 7.189], [8.523, 9.213, 12.053], [8.09, 6.663, 12.183], [2.156, 8.266, 12.163], [8.625, 1.405, 6.08], [9.636, 2.253, 14.701], [2.862, 2.906, 7.12], [1.826, 6.92, 8.473], [10.411, 3.842, 6.03], [5.717, 4.211, 10.645], [6.499, 3.457, 7.353], [7.624, 4.631, 7.397], [4.256, 3.054, 6.198], [7.015, 5.874, 6.574], [8.949, 10.359, 5.657], [5.896, 7.842, 14.367], [7.37, 8.236, 5.532], [9.927, 9.026, 12.812], [3.783, 0.12, 7.227], [2.198, 4.094, 9.77], [3.461, 9.398, 6.196], [7.52, 8.016, 11.595], [7.291, 8.768, 8.738], [8.755, 1.414, 7.723], [9.848, 7.954, 14.014], [8.582, 5.217, 12.687], [7.27, 3.958, 10.193], [5.18, 9.918, 13.628], [4.552, 3.468, 11.564], [2.096, 7.242, 5.327], [6.136, 8.044, 7.848], [7.091, 1.838, 5.594], [10.8, 4.55, 16.348], [9.135, 4.276, 6.943], [0.604, 6.722, 5.814], [6.324, 7.329, 6.384], [3.176, 3.6, 8.578], [10.236, 10.293, 13.779], [0.64, 8.766, 11.803], [7.351, 2.389, 9.767], [7.843, 4.937, 8.961], [9.776, 2.42, 5.448], [7.548, 7.878, 10.013], [1.662, 8.353, 9.232], [1.421, 3.504, 6.613], [3.222, 7.095, 7.65], [0.722, 1.64, 12.034], [3.409, 7.758, 6.171], [8.639, 8.682, 7.779], [8.166, 1.686, 14.957], [4.869, 7.239, 5.663], [3.07, 9.351, 11.232], [10.0, 7.893, 5.549], [8.78, 8.806, 6.13], [1.558, 0.474, 9.794], [7.026, 10.352, 8.986], [8.245, 4.177, 11.488], [1.67, 4.424, 15.422], [4.446, 1.912, 11.344], [0.922, 3.062, 9.876], [5.224, 0.85, 7.002], [3.758, 9.966, 8.688], [10.096, 5.255, 13.205], [3.021, 4.116, 11.199], [0.204, 5.249, 5.193], [0.657, 6.54, 7.431], [2.5, 9.677, 9.689], [5.748, 2.313, 6.481], [9.513, 1.01, 10.09], [1.819, 5.894, 14.749], [5.996, 0.214, 16.941], [8.509, 2.24, 22.449], [6.06, 7.7, 17.007], [6.302, 4.034, 17.983], [3.08, 3.942, 18.285], [8.031, 7.566, 18.043], [2.378, 6.741, 12.0], [5.968, 4.757, 16.135], [3.259, 5.744, 22.442], [1.126, 7.418, 18.2], [10.951, 2.242, 22.392], [1.644, 5.45, 18.818], [8.511, 5.738, 22.444], [3.252, 9.243, 22.446], [10.905, 7.495, 20.435], [9.656, 7.492, 22.021], [4.271, 9.301, 18.722], [7.069, 9.239, 20.921], [1.754, 2.275, 18.733], [9.656, 0.489, 22.024], [9.765, 6.377, 18.328], [8.182, 3.986, 20.632], [4.542, 5.254, 18.466], [8.524, 7.403, 16.122], [4.403, 0.491, 22.022], [5.655, 0.49, 20.437], [8.184, 0.487, 20.636], [0.638, 0.583, 18.121], [5.656, 7.489, 20.435], [4.403, 7.492, 22.019], [4.405, 3.992, 22.023], [7.933, 0.634, 17.682], [7.26, 9.353, 18.832], [1.613, 3.438, 14.138], [1.819, 5.744, 20.916], [9.916, 9.3, 15.653], [6.93, 6.007, 18.81], [7.069, 5.738, 20.92], [8.183, 7.491, 20.634], [5.655, 3.99, 20.438], [10.906, 0.491, 20.436], [4.51, 2.568, 18.114], [10.952, 5.744, 22.389], [4.746, 7.37, 18.425], [2.488, 8.668, 13.743], [6.854, 1.995, 18.818], [2.933, 7.495, 20.627], [2.934, 0.494, 20.63], [1.496, 9.305, 18.811], [7.068, 2.237, 20.922], [6.249, 3.601, 14.486], [1.816, 9.244, 20.916], [9.491, 9.601, 17.704], [4.968, 0.609, 18.508], [10.947, 9.244, 22.391], [1.82, 2.243, 20.918], [3.258, 2.243, 22.447], [8.281, 4.194, 17.813], [9.584, 1.829, 18.1], [0.705, 7.821, 16.291], [7.172, 1.996, 13.719], [5.694, 9.239, 22.389], [9.656, 3.988, 22.019], [5.7, 2.239, 22.395], [5.702, 5.743, 22.395], [8.504, 9.24, 22.454], [2.934, 3.993, 20.632], [3.002, 7.206, 17.431], [10.077, 4.296, 18.246], [10.906, 3.989, 20.433], [0.854, 1.541, 13.982], [2.956, 9.81, 14.483], [10.195, 6.317, 15.038], [6.808, 6.532, 15.41], [7.304, 2.425, 16.154], [4.1, 0.399, 12.355], [5.417, 9.32, 15.684], [6.02, 8.379, 12.031], [7.59, 4.994, 14.012], [3.439, 9.442, 15.682], [8.294, 0.159, 15.616], [1.625, 5.165, 12.784], [2.582, 7.579, 15.523], [5.694, 8.699, 13.336], [2.871, 3.979, 16.363], [4.844, 3.866, 13.135], [2.718, 0.537, 13.923], [0.774, 0.351, 16.12]]}, "run_times": ["melt and quench of 2 cells with the learned potential PET-MAD, 64 runs (161 atoms): 2,740 to 5,607 s each on 4 vCPUs (AMD EPYC, Intel Xeon).", "r²SCAN relaxation, 128 runs (161 atoms): 110 to 922 s each on 16 vCPUs (AMD EPYC, Intel Xeon).", "HSE06 single point, 4 runs (161 atoms): 529 to 701 s each on 16 vCPUs (AMD EPYC, Intel Xeon)."]}